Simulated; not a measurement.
{"formula": "SrCa2GeO", "space_group": "P4/mmm", "property": "relaxed structure and formation energy", "method": {"name": "r²SCAN", "program": "dft", "known_error": "On compounds other than oxides and halides in our tests, it missed measured formation enthalpies by 0.06 eV per atom and volumes by 1.6% on average. Its competing phases and elements may have used any of our builds. Put on one zero, their energies agreed within 0.13 meV per atom in nine of ten, but about one magnetic run in fifty ended in another state."}, "notes": ["A learned potential took the relaxation's first steps, and DFT finished it. No distortion of lower symmetry was looked for, except any that an order of spins or orbitals brings, so the crystal may be unstable against one.", "The hull is built from a list of measured and predicted phases of these elements, in the same method. Most of those were relaxed by a learned potential and then loosely by DFT, which in a few left the potential's cell as it was.", "The formation energy is relative to fcc Sr (ferromagnetic in r²SCAN, unlike the real metal; the moments lower that metal by about 8 meV per Sr atom), fcc Ca, diamond Ge and O₂ molecules.", "Our list of phases has no other structure of this formula, so none was compared."], "caution": "Some of these results are doubtful; see the notes after them.", "values": {"formation_energy_eV_per_atom": -1.661, "energy_above_hull_meV_per_atom": 63, "cohesive_energy_eV_per_atom": 4.2, "band_gap_eV": 0.0, "states_at_fermi_level_per_eV_per_atom": 0.005, "unenhanced_sommerfeld_coefficient_mJ_per_K2_per_mol_of_atoms": 0.012, "density_g_per_cm3": 3.79, "volume_Å3_per_atom": 22.49, "magnetic_order": "none", "dimensions_of_bonding": 3, "is_polar": false, "nearest_neighbours_Å": {"Ca–O": 2.38, "Sr–O": 2.48, "Sr–Ge": 3.37}, "neighbours": {"Sr": "2 O at 2.48 Å (180° apart) and 4 Ge at 3.37 Å", "Ca": "2 O at 2.38 Å (180° apart), 4 Ca at 3.37 Å, 4 Sr at 3.44 Å and 4 Ge at 3.44 Å", "Ge": "4 Sr at 3.37 Å and 8 Ca at 3.44 Å [cuboctahedron]", "O": "4 Ca at 2.38 Å and 2 Sr at 2.48 Å [OCa₄Sr₂ octahedron]"}, "lowest_mixture_of_other_formulas": [{"formula": "SrCaGe", "space_group": "Pnma", "share_of_atoms": 0.6, "formation_energy_eV_per_atom": -0.728, "structure_is_from": "the Materials Project"}, {"formula": "CaO", "space_group": "Fm-3m", "share_of_atoms": 0.4, "formation_energy_eV_per_atom": -3.219, "structure_is_from": "the Materials Project"}], "energy_above_that_mixture_meV_per_atom": 63}, "structure": {"cell": {"a": 4.764, "c": 4.955}, "sites": [["Sr", "1a", 0, 0, 0], ["Ca", "2e", 0, 0.5, 0.5], ["Ge", "1c", 0.5, 0.5, 0], ["O", "1b", 0, 0, 0.5]], "relaxed_in": "r²SCAN", "before_relaxation": {"source": "a calculated one from the Alexandria database", "space_group": "P4/mmm", "cell": {"a": 4.796, "c": 5.006}, "sites": [["Sr", "1a", 0, 0, 0], ["Ca", "2e", 0, 0.5, 0.5], ["Ge", "1c", 0.5, 0.5, 0], ["O", "1b", 0, 0, 0.5]]}}, "notes_on_the_results": {"notes": ["The states at the Fermi level are averaged over about 0.1 eV. The mesh of k-points doesn't resolve so few, so they and the Sommerfeld coefficient are only rough.", "No moments survive from a start with parallel spins.", "Any gap is under 0.05 eV, as the valence and conduction bands touch or nearly do.", "Its bands, in r²SCAN, touch or overlap only slightly, and that functional can close a real gap."]}, "run_times": {"relaxation_and_ground_state": ["The learned potential PET-MAD, first guess at the structure, which DFT may not use (5 atoms): 12 s on 4 vCPUs (AMD EPYC).", "r²SCAN single point, 4 runs (5 atoms): from 6 s (288 k-points, light settings) to 11 s (288 k-points, spin-polarised, light settings) on 4 vCPUs (AMD EPYC), summing to 36 s.", "r²SCAN relaxation (5 atoms, 320 k-points, 4 steps): 11 s on 4 vCPUs (AMD EPYC).", "r²SCAN single point with band energies, 3 runs (5 atoms, 392 k-points): from 7 s (bands at 10 k-points) to 13 s (bands at 193 k-points) on 4 vCPUs, summing to 27 s.", "r²SCAN single point with band energies (5 atoms, 392 k-points, bands at 594 k-points): 6 s on 16 vCPUs (AMD EPYC).", "Together these used 7.3 vCPU-minutes."]}}